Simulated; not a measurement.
{"formula": "AuSn2Te", "space_group": "R-3m", "property": "Mössbauer parameters", "of": {"nucleus": "197Au"}, "method": {"name": "r²SCAN+rVV10", "program": "dft", "known_error": "Those of linear gold(I) were 11 to 38% too small, and those of square-planar gold(III) up to 1.9 mm/s off, most of all where the measured one is near zero."}, "notes": ["Spin–orbit coupling is left out, which can move the gradients at and beside Au, Sn and Te. In our tests it moved some heavy elements' by next to nothing, and Bi's in Bi₂Se₃ by over half.", "The line was fitted to shifts from −1.47 to +2.45 mm/s, so one outside that range may be further off."], "values": {"sites": {"Au": {"isomer_shift_mm_per_s": null, "quadrupole_splitting_mm_per_s": 0.21, "Vzz_1e21_V_per_m2": 1.99, "asymmetry": 0, "Vzz_axis": "along c"}}}, "structure": {"cell": {"a": 4.178, "c": 20.769}, "sites": [["Au", "3a", 0, 0, 0], ["Sn", "6c", 0, 0, 0.2626], ["Te", "3b", 0, 0, 0.5]], "relaxed_in": "r²SCAN+rVV10", "starting_structure": "a calculated one from the Alexandria database"}, "ground_state": {"method": "r²SCAN+rVV10", "program": "dft", "energy_above_hull_meV_per_atom": 46, "magnetic_order": "none"}, "notes_on_the_results": {"notes": ["The parameters are for atoms at rest. Velocities are for the γ ray of 77.3 keV. The splitting has the sign of eQVzz, for the ground level's tabulated quadrupole moment Q of +547 mb (Stone, IAEA, INDC(NDS)-0833, 2021).", "At Au the isomer shift comes out as +5.20 mm/s.", "At Au, a coarser mesh of k-points changes the quadrupole splitting by 0.03 mm/s.", "By Löwdin's projections in the DFT code, Au's d orbitals hold 9.62 electrons, and dxy + dx²−y² − (dxz + dyz)/2 − dz² is −0.02, with z along the axis of Vzz. These counts move charge from anions to cations, so they compare only between sites with like neighbours, and to about 0.03 electron. A positive imbalance makes Vzz more positive, but uneven p orbitals, which aren't counted, often outweigh it.", "The isomer shift is against a source in Pt, from the density at the nucleus by a straight line that is fitted to the measured shifts of 12 sites. It misses those by nearly a fifth of their range, so the shift isn't given as a value."]}, "run_times": {"this_property": ["r²SCAN+rVV10 single point with electric field gradients (4 atoms, 10,800 k-points): 92 s on 4 vCPUs (Intel Xeon).", "r²SCAN+rVV10 single point with electric field gradients on a coarser k-mesh as a check (4 atoms, 4,000 k-points): 49 s on 4 vCPUs (Intel Xeon).", "r²SCAN+rVV10 single point (4 atoms, 2,048 k-points): 26 s on 4 vCPUs (AMD EPYC).", "Together these used 11 vCPU-minutes."]}}